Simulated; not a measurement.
{"formula": "CaZnAl3", "space_group": "I-4m2", "property": "electric field gradients and quadrupole couplings", "method": {"name": "r²SCAN", "program": "dft", "known_error": "In our tests on 74 crystals, 83 quadrupole couplings of various elements lay typically 10% from the measured ones, and within 25% four times in five, though small ones can be far off."}, "notes": ["The gradients are for atoms at rest. Vzz is the tensor's principal value of largest size. A coupling is the size of eQVzz/h, for the isotope's tabulated quadrupole moment Q (Stone, IAEA, INDC(NDS)-0833, 2021). A site's number counts its element's sites in the structure's order."], "caution": "Some of these results are doubtful; see the notes after them.", "values": {"sites": {"Ca": {"Vzz_1e21_V_per_m2": 1.03, "asymmetry": 0.0, "isotope": "43Ca", "quadrupole_coupling_size_MHz": 1.02, "highest_NQR_line_MHz": 0.218}, "Zn": {"Vzz_1e21_V_per_m2": -2.67, "asymmetry": 0.0, "isotope": "67Zn", "quadrupole_coupling_size_MHz": 7.87, "highest_NQR_line_MHz": 2.36}, "Al1": {"Vzz_1e21_V_per_m2": -1.64, "asymmetry": 0.0, "Vzz_axis": "along c", "isotope": "27Al", "quadrupole_coupling_size_MHz": 5.8, "highest_NQR_line_MHz": 1.74}, "Al2": {"Vzz_1e21_V_per_m2": -1.13, "asymmetry": 0.74, "Vzz_axis": "along c (towards a neighbouring Al)", "isotope": "27Al", "quadrupole_coupling_size_MHz": 4.02, "highest_NQR_line_MHz": 1.11}}}, "structure": {"cell": {"a": 4.219, "c": 11.332}, "sites": [["Ca", "2a", 0, 0, 0], ["Zn", "2c", 0, 0.5, 0.25], ["Al", "2d", 0, 0.5, 0.75], ["Al", "4e", 0, 0, 0.3869]], "relaxed_in": "r²SCAN", "starting_structure": "a calculated one from the Open Quantum Materials Database"}, "ground_state": {"method": "r²SCAN", "program": "dft", "energy_above_hull_meV_per_atom": 60, "magnetic_order": "none"}, "notes_on_the_results": {"notes": ["By Löwdin's projections, Al1's p orbital along the axis of Vzz holds 0.85 electrons, and the two across it 0.80 each on average; Al2's p orbital along the axis of Vzz holds 0.87 electrons, and the two across it 0.89 each on average. These counts move charge from anions to cations, so they compare only between sites with like neighbours, and to about 0.03 electron. In our tests an imbalance of under 0.2 electron followed the gradient poorly.", "At Ca and Zn, a coarser mesh of k-points may change the gradient by up to a quarter, or by 0.04 × 10²¹ V/m² where it is small.", "The remaining notes are on the crystal's structure and ground state.", "The crystal lies 60 meV per atom above another structure of this formula, one from OQMD in space group I4mm."]}, "run_times": {"this_property": ["r²SCAN single point with electric field gradients, 2 runs (5 atoms): 24 s (1,944 k-points) and 48 s (4,000 k-points) on 4 vCPUs (Intel Xeon).", "r²SCAN single point (5 atoms, 864 k-points): 12 s on 4 vCPUs (Intel Xeon).", "Together these used 5.6 vCPU-minutes."]}}